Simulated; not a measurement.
{"formula": "CaAuInGa", "space_group": "C2/m", "property": "optical response and colour of a metal", "method": {"name": "r²SCAN", "program": "dft", "known_error": "In our tests on 21 metals, its reflectance near 633 nm missed the measured one by 4 percentage points in the median, but by 19 to 28 in copper, TiN and AuAl₂, and in an earlier test by 38 in VN."}, "notes": ["The spectrum is that of independent particles, without local fields or spin–orbit coupling. The free electrons' damping isn't calculated, but taken as 0.1 eV. The transitions between bands are smeared by 0.1 eV, and their lifetimes, which would smooth peaks and dips, are left out.", "A reflectance is a flat surface's at normal incidence, and the colour is that of its mirror reflection in daylight. They and ε are means over polarisations. The film is free-standing and has that mean ε, and the sunlight is AM1.5G. The sphere is far smaller than the wavelength, and a value for a range is a mean over photon energy. The dip is the lowest clear local minimum from 390 to 750 nm, and its place is only rough.", "r²SCAN puts the filled d bands of Au too high, so any transitions from them begin too low, in a true metal by some tenths of an eV.", "The lowest plasmon is taken as the first energy at which ε₁ rises through zero with an ε₂ under 2, or under 5 if that zero is sharp. The strongest peak of energy loss can lie far higher. Over 8 eV ε₁ often grazes zero, so the plasmon can be many eV wide, and another zero could have counted. Its energy hasn't been tested against measurement."], "values": {"unscreened_plasma_energy_of_free_electrons_eV": 4.54, "least_unscreened_plasma_energy_over_polarisations_eV": 4.04, "polarisation_of_plasmon_and_onset": "in the direction in which the crystal conducts best", "lowest_plasmon_eV": 11.9, "interband_onset_eV": null, "reflectance_percent": {"450 nm": 61, "550 nm": 56, "633 nm": 57, "650 nm": 57}, "permittivity_at_633_nm": {"ε1": -3.1, "ε2": 21}, "dip_in_reflectance": {"wavelength_nm": 540, "reflectance_percent": 56}, "interband_ε2": {"0.5 eV": 37, "0.75 eV": 39, "1 eV": 32, "1.25 eV": 29, "1.5 eV": 27, "2 eV": 20, "3 eV": 15, "5 eV": 4.9}, "plasmonic_quality_−ε1/ε2_at_633_nm": 0.14, "colour_CIELAB": {"L*": 80, "a*": 2, "b*": -4, "C*": 5}, "sunlight_absorbed_by_an_opaque_piece_percent": 39, "daylight_through_a_10_nm_film_percent": 22, "width_of_hyperbolic_range_eV": 0.0, "absorption_of_a_small_sphere_in_water_um2_per_um3": {"400 to 700 nm": 13, "700 to 1350 nm": 5.6}, "mean_interband_ε2_from_800_to_2500_nm": 33}, "structure": {"cell": {"a": 10.551, "b": 4.522, "c": 7.245, "beta": 92.28}, "sites": [["Ca", "4i", 0.0825, 0, 0.2734], ["Au", "4i", 0.2064, 0, 0.718], ["In", "4i", 0.3624, 0, 0.0521], ["Ga", "4i", 0.3763, 0, 0.4454]], "relaxed_in": "r²SCAN", "starting_structure": "a calculated one from the Open Quantum Materials Database"}, "ground_state": {"method": "r²SCAN", "program": "dft", "energy_above_hull_meV_per_atom": 1, "magnetic_order": "none"}, "notes_on_the_results": {"notes": ["The free electrons' plasma energy is 4.54 eV (5.1 along b, 4.4 at 33° from a and 4.0 at 31° from c). The plasmon is given for light polarised in the direction in which the crystal conducts best. That polarisation's ε₁ first rises through zero at 1.51 eV, but with an ε₂ of 14 that is too damped to count as a plasmon. The lowest zero that is sharp, or has little loss, is the plasmon at 11.90 eV.", "For light polarised in the direction in which the crystal conducts best, the ε₂ of the transitions between bands is already over 1 at 0.3 eV, the lowest energy that is looked at, so no onset is given. A clear window, in which it stays under 1 just above the plasmon, is looked for only where the plasmon lies under 5 eV.", "At 633 nm, by axis, ε is −10 + 26i at 27° from a, −5.8 + 23i at 30° from c and 6.8 + 15i along b. Depending on the polarisation, the reflectance runs from 44 to 66%, a contrast of 22 points.", "The absorption of a small sphere of it in water has no strong, clear peak between 0.5 and 5 eV, but rises to 104 μm² per μm³ by 5 eV. The sphere's plasmon needs ε₁ near −3.5 and a small ε₂.", "From 1.52 eV to 2.68 eV, ε₁ is negative for one polarisation and positive for another, and that is the widest of several such stretches. But to count as hyperbolic it has to be larger in size than ε₂ in both, and no such range is 0.05 eV wide. Within that stretch it comes nearest at 2.36 eV, where ε is −8.9 + 19i at 19° from a and 9.0 + 19i along b."]}, "run_times": {"this_property": ["r²SCAN single point with independent-particle optics (8 atoms, 360 k-points, 60 empty bands, k·p interpolation between the k-points): 41 min on 4 vCPUs (AMD EPYC)."]}}